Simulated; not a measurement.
{"formula": "Tl3SbS4", "space_group": "P-1", "property": "surface energy and band edges", "of": {"face": "(0 1 0)", "termination": "Tl, with S at 0.58 Å beneath it as cut"}, "method": {"name": "r²SCAN+rVV10 on a slab, with HSE06 for the band edges that are marked so", "program": "dft", "known_error": "In our tests on ten faces, ionisation energies were on average 0.4 eV off in HSE06 and 0.8 in r²SCAN, and up to 1.1 and 1.7 too low (MgO), and seven faces' affinities 0.3 and 0.4 eV off on average, and up to 0.9 and 1.2; the surface energy is untested."}, "notes": ["The cut breaks 8.3 Tl–S (3.13 to 3.41 Å) bonds per nm², besides 5.6 Tl–S (3.56 to 3.62 Å) and 4.2 Tl–Tl (3.46 to 3.52 Å) contacts, for the two new faces together.", "The slab is bare and stoichiometric. A learned potential (PET-OMat) chose its cut and starting positions, from which r²SCAN+rVV10 relaxed it, with its middle held. A reconstruction may have been missed.", "The remaining notes are on the crystal's structure and ground state.", "A measured crystal that otherwise matches it is reported with a distortion to a lower symmetry, which the calculated one lacks.", "The gap in r²SCAN+rVV10 is typically 20 to 30% too narrow, by our tests."], "structure": {"cell": {"a": 6.261, "b": 6.353, "c": 11.623, "alpha": 94.55, "beta": 98.6, "gamma": 103.88}, "sites": [["Tl", "2i", 0.0409, 0.0566, 0.2875], ["Tl", "2i", 0.2281, 0.7766, 0.006], ["Tl", "2i", 0.291, 0.7611, 0.4867], ["Sb", "2i", 0.442, 0.4784, 0.7567], ["S", "2i", 0.1866, 0.5456, 0.2289], ["S", "2i", 0.2444, 0.3135, 0.5683], ["S", "2i", 0.2816, 0.2978, 0.9037], ["S", "2i", 0.4433, 0.8485, 0.7732]], "relaxed_in": "r²SCAN+rVV10", "starting_structure": "a measured one from the Crystallography Open Database", "slab": {"atoms": 48, "thickness_A": 18.4, "surface_cell": {"a": 6.26, "b": 11.62, "gamma": 81.4}}}, "values": {"surface_energy_J_per_m2": 0.26, "ionisation_energy_eV": 4.97, "electron_affinity_eV": 3.42, "ionisation_energy_hse06_eV": 5.12, "electron_affinity_hse06_eV": 3.13, "gap_at_face_eV": 1.55, "tensile_surface_stress_averaged_over_directions_N_per_m": 0.1, "outer_atoms_move_out_from_slab_middle_A": {"Tl": -0.24}}, "ground_state": {"method": "r²SCAN+rVV10", "program": "dft", "energy_above_hull_meV_per_atom": 0, "magnetic_order": "none"}, "notes_on_the_results": {"notes": ["The values leave out spin–orbit coupling, which takes the crystal's gap from 1.55 to 1.48 eV, and can move both band edges.", "The remaining notes are on the crystal's structure and ground state.", "The crystal's relaxation began in space group P1 with 16 atoms in the primitive cell, and ended within 0.03 Å of the higher symmetry of space group P-1."]}, "run_times": {"this_property": ["The learned potential PET-OMat, first guess at the structure, which DFT may not use (16 atoms): 9 s on 4 vCPUs (AMD EPYC).", "The learned potential PET-OMat, screening and relaxations of candidate slabs, 3 runs (at most 128 atoms): from 41 s (1 face) to 7.8 min (17 faces) on 16 vCPUs (AMD EPYC), summing to 9.9 min.", "r²SCAN+rVV10 relaxation in a fixed cell, 8 runs (cell with vacuum): from 20 s (16 atoms, 9 k-points, 6 steps) to 3.2 min (80 atoms, 6 k-points, 5 steps) on 16 vCPUs (Intel Xeon), summing to 8.9 min.", "r²SCAN+rVV10 single point, 13 runs: from 10 s (16 atoms, 30 k-points) to 85 s (80 atoms, 6 k-points, cell with vacuum) on 16 vCPUs (Intel Xeon), summing to 7.2 min.", "r²SCAN+rVV10 single point, 2 runs (16 atoms, 4 k-points, cell with vacuum): 15 s each on 4 vCPUs (Intel Xeon).", "r²SCAN+rVV10 single point with band energies, 4 runs (cell with vacuum): from 66 s (32 atoms, 16 k-points, bands at 20 k-points) to 4.7 min (80 atoms, 6 k-points, bands at 17 k-points) on 16 vCPUs (Intel Xeon), summing to 9.2 min.", "r²SCAN+rVV10 single point with band energies, 2 runs (16 atoms, bands at 1 k-point): 17 s (18 k-points) and 20 s (24 k-points) on 4 vCPUs (Intel Xeon).", "HSE06 single point with band energies (16 atoms, 24 k-points, bands at 4 k-points): 45 s on 32 vCPUs (Intel Xeon).", "HSE06 single point, 4 runs (4 k-points, cell with vacuum): from 17 s (16 atoms) to 2.9 min (48 atoms) on 16 vCPUs (Intel Xeon), summing to 5.0 min.", "Together these used 11 vCPU-hours.", "These runs were for 4 cuts of its faces together."]}}